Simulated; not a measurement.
{"formula": "Rb2Ho2NpSe6", "space_group": "C2/m", "property": "relaxed structure and formation energy", "method": {"name": "r²SCAN+rVV10", "program": "Our DFT code, and our DFT code for spin–orbit coupling", "known_error": "On compounds of Pa to Cm in our tests, with or without rVV10, it missed over 50 measured formation enthalpies by 0.07 to 0.08 eV per atom and 147 volumes by 2.2% on average."}, "notes": ["A learned potential took the relaxation's first steps, and DFT finished it. No distortion of lower symmetry was looked for, except any that an order of spins or orbitals brings, so the crystal may be unstable against one.", "The values with spin–orbit coupling rest on a further run, with no atom moved and the spins started along c. All the others leave it out. With Pa to Cm we haven't tested the coupling's effect on the formation energy against measurement, and it can differ much between functionals and between programs.", "The hull is built from a list of measured and predicted phases of these elements, in the same method. Most of those were relaxed by a learned potential and then loosely by DFT, which in a few left the potential's cell as it was.", "A label such as Se1 counts that element's sites, in the structure's order.", "Our list of phases has no other structure of this formula, so none was compared.", "Ho is calculated as trivalent, with its 4f electrons held in the core, so their moment and levels are left out. Its PAW file is pslibrary's, regenerated with an added f projector that was set by agreement with VASP.", "A partly filled 5f shell has several states in r²SCAN, and a calculation can end in one that is up to 0.1 eV per atom above the lowest, with another gap and another ranking of the magnetic orders.", "The moments on neptunium are the spins alone, without the orbital moment, which opposes the spin and is usually as large or larger. The real moments on neptunium, and their order, may be quite different, or they may vanish.", "Neptunium has no stable isotope, so this crystal is radioactive.", "With spin–orbit coupling a gap in r²SCAN+rVV10 is usually too narrow, so it needn't be nearer the real one than the gap without.", "r²SCAN+rVV10 can choose the wrong magnetic order, or give one to a crystal that really has none."], "values": {"formation_energy_eV_per_atom": -1.917, "energy_above_hull_meV_per_atom": 10, "band_gap_eV": 1.47, "gap_is_direct": false, "least_direct_gap_eV": 1.48, "density_g_per_cm3": 5.66, "volume_Å3_per_atom": 32.31, "magnetic_order_without_4f_moments": "antiferromagnetic", "kind_of_order_is_decided_in_this_method": true, "net_moment_without_4f_moments_μB_per_formula_unit": 0.0, "formation_energy_with_spin_orbit_eV_per_atom": -1.914, "band_gap_with_spin_orbit_eV": 1.31, "dimensions_of_bonding": 3, "is_polar": false, "nearest_neighbours_Å": {"Np–Se": 2.83, "Ho–Se": 2.85, "Rb–Se": 3.42}, "neighbours": {"Rb": "6 Se (2 at 3.42 and 4 at 3.43 Å)", "Ho": "6 Se at 2.85 Å [HoSe₆ octahedron, angles 87 to 93°]", "Np": "6 Se at 2.83 Å [NpSe₆ octahedron]", "Se1": "1 Np at 2.83 Å, 2 Ho at 2.85 Å and 2 Rb at 3.43 Å", "Se2": "1 Np at 2.83 Å, 2 Ho at 2.85 Å and 2 Rb at 3.42 and 3.43 Å"}, "lowest_mixture_of_other_formulas": [{"formula": "RbHoSe2", "space_group": "R-3m", "share_of_atoms": 0.727, "formation_energy_eV_per_atom": -2.033, "structure_is_from": "the Materials Project"}, {"formula": "NpSe2", "space_group": "Pbcm", "share_of_atoms": 0.273, "formation_energy_eV_per_atom": -1.643, "structure_is_by_analogy": true}], "energy_above_that_mixture_meV_per_atom": 10}, "structure": {"cell": {"a": 7.141, "b": 12.374, "c": 8.398, "beta": 106.67}, "sites": [["Rb", "4g", 0, 0.1681, 0], ["Ho", "4h", 0, 0.3334, 0.5], ["Np", "2c", 0, 0, 0.5], ["Se", "4i", 0.2665, 0, 0.3067], ["Se", "8j", 0.2311, 0.1655, 0.6935]], "relaxed_in": "r²SCAN+rVV10", "before_relaxation": {"source": "a calculated one from the Alexandria database", "space_group": "C2/m", "cell": {"a": 7.218, "b": 12.496, "c": 8.554, "beta": 106.61}, "sites": [["Rb", "4g", 0, 0.1683, 0], ["Ho", "4h", 0, 0.3333, 0.5], ["Np", "2c", 0, 0, 0.5], ["Se", "4i", 0.2653, 0, 0.3097], ["Se", "8j", 0.2295, 0.1652, 0.6908]]}}, "notes_on_the_results": {"notes": ["Through its 6 Se, Ho shares edges with 3 Ho and 3 Np. Through its 6 Se, Np shares edges with 6 Ho. That count leaves out Rb.", "The formation energy is relative to bcc Rb, hcp Ho (with weak ferromagnetic 5d moments in r²SCAN+rVV10; another order or stacking of that metal may lie slightly lower), α-Np and trigonal Se.", "Formation energies here have false steps from one lanthanide to the next. The energy above the hull mostly cancels these steps. These calculations overstate the lanthanides' contraction. In our r²SCAN tests against measured cells, insulators' volumes were typically 2% too large with Pr or Nd and 1 to 2% too small with Dy to Tm, against 0.5% too large with Y, La or Lu.", "The spins lie 7.1 Å or more apart and hardly couple, so they would be paramagnetic at all but the lowest temperatures.", "Its gap is called direct or indirect in the zone of the magnetic cell, which is twice as large as the crystal's primitive cell and folds its bands. r²SCAN puts the filled 5f levels of neptunium too high and the empty ones too low, so the real gap may be much wider than r²SCAN's.", "The earlier builds can't add it with PAW files that hold 4f electrons in the core. The runs started from the ground state's moments, but not from its filling of the f orbitals, and may have ended in another. The two runs' gaps are 1.38 eV with the coupling and 1.54 eV without it, and the gap that is given adds that change to the ground state's own. The run with the coupling was started afresh, and also from the state without it. The starts ended within 0.1 meV per atom of each other, and the first is given."]}, "run_times": {"relaxation_and_ground_state": ["The learned potential PET-OMat, first guess at the structure, which DFT may not use (11 atoms): 9 s on 4 vCPUs (AMD EPYC).", "Our DFT code, r²SCAN+rVV10 single point, 6 runs (11 atoms, spin-polarised): from 58 s (30 k-points, light settings) to 4.0 min (24 k-points) on 4 vCPUs (Intel Xeon), summing to 9.8 min.", "Our DFT code, r²SCAN+rVV10 single point, 8 runs (spin-polarised): from 34 s (11 atoms, 144 k-points) to 3.1 min (22 atoms, 72 k-points) on 16 vCPUs, summing to 9.8 min.", "Our DFT code, r²SCAN+rVV10 relaxation (11 atoms, 24 k-points, spin-polarised, 6 steps): 2.5 min on 16 vCPUs (Intel Xeon).", "Our DFT code, r²SCAN+rVV10 single point with band energies, 2 runs (22 atoms, 72 k-points, spin-polarised): 2.6 min (bands at 31 k-points) and 3.1 min (bands at 45 k-points) on 16 vCPUs (Intel Xeon).", "Our DFT code, r²SCAN+rVV10 single point with band energies (22 atoms, 12 k-points, bands at 10 k-points, spin-polarised): 32 s on 16 vCPUs (Intel Xeon).", "Our DFT code, r²SCAN+rVV10+SOC single point with band energies, 2 runs (22 atoms, 12 k-points, bands at 10 k-points, with a search for the band edges over many further k-points): 1.9 min and 2.4 min (after an SCF without the coupling) on 16 vCPUs (Intel Xeon).", "Together these used 6.7 vCPU-hours."]}}